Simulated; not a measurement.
{"formula": "RbInZrF6", "space_group": "P-31c", "property": "electric field gradients and quadrupole couplings", "method": {"name": "r²SCAN", "program": "dft", "known_error": "In our tests on 74 crystals, 83 quadrupole couplings of various elements lay typically 10% from the measured ones, and within 25% four times in five, though small ones can be far off."}, "notes": ["The gradients are for atoms at rest. Vzz is the tensor's principal value of largest size. A coupling is the size of eQVzz/h, for the isotope's tabulated quadrupole moment Q (Stone, IAEA, INDC(NDS)-0833, 2021).", "Spin–orbit coupling is left out, which can move the gradients at and beside In. In our tests it moved some heavy elements' by next to nothing, and Bi's in Bi₂Se₃ by over half.", "The remaining notes are on the crystal's structure and ground state.", "The gap of a halide in r²SCAN is typically 25 to 35% too narrow, by our tests."], "values": {"sites": {"Rb": {"Vzz_1e21_V_per_m2": 1.34, "asymmetry": 0.0, "isotope": "87Rb", "quadrupole_coupling_size_MHz": 4.34, "highest_NQR_line_MHz": 2.17}, "In": {"Vzz_1e21_V_per_m2": 3.57, "asymmetry": 0.0, "Vzz_axis": "along c", "isotope": "115In", "quadrupole_coupling_size_MHz": 66.6, "highest_NQR_line_MHz": 11.1}, "Zr": {"Vzz_1e21_V_per_m2": 2.96, "asymmetry": 0.0, "isotope": "91Zr", "quadrupole_coupling_size_MHz": 12.6, "highest_NQR_line_MHz": 3.78}, "F": {"Vzz_1e21_V_per_m2": 2.55, "asymmetry": 0.73}}}, "structure": {"cell": {"a": 6.846, "c": 8.137}, "sites": [["Rb", "2c", "1/3", "2/3", 0.25], ["In", "2b", 0, 0, 0], ["Zr", "2d", "2/3", "1/3", 0.25], ["F", "12i", 0.0965, 0.4158, 0.6112]], "relaxed_in": "r²SCAN", "starting_structure": "a calculated one from the Alexandria database"}, "ground_state": {"method": "r²SCAN", "program": "dft", "energy_above_hull_meV_per_atom": 81, "magnetic_order": "none"}, "notes_on_the_results": {"notes": ["By Löwdin's projections, In's p orbital along the axis of Vzz holds 0.17 electrons, and the two across it 0.19 each on average. These counts move charge from anions to cations, so they compare only between sites with like neighbours, and to about 0.03 electron. In our tests an imbalance of under 0.2 electron followed the gradient poorly."]}, "run_times": {"this_property": ["r²SCAN single point with electric field gradients (18 atoms, 150 k-points): 17 s on 4 vCPUs (Intel Xeon).", "r²SCAN single point (18 atoms, 150 k-points): 24 s on 4 vCPUs (Intel Xeon).", "Together these used 2.7 vCPU-minutes."]}}